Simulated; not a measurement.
{"formula": "BaNb2O6", "space_group": "Pmma", "property": "point defect", "of": {"defect": "Ba vacancy"}, "method": {"name": "r²SCAN supercell at one k-point, searched from several starting structures in PBEsol, corrected for its size, and set against HSE06's band edges", "program": "VASP 6.6.1, with our DFT code for the band edges and the permittivity, and pydefect 0.10.1 for the correction", "known_error": "This sort of defect wasn't checked systematically, but donors' levels deeper than 0.1 eV were 0.4 eV from measured ones on average, and anion vacancies' 0.6 eV; formation energies were 0.5 eV off for Schottky and Frenkel pairs, nearly all in halides, and a like calculation of neutral oxygen vacancies was 0.8 eV off."}, "notes": ["Charges from +2 to −2 were calculated, in a supercell of 72 atoms whose images lie 10.0 Å apart. There, at one mean-value k-point, away from Γ, VASP relaxed 15 defect structures with PBEsol, and then, with r²SCAN, the best at each charge that the defect held. A relaxation stops, often at its first step in the second functional, once it is predicted to gain under 4 meV more in the first or 8 meV in the second, and that gain is counted. One that runs out of steps may have up to 50 meV left. The size correction (after Kumagai and Oba) uses a static permittivity taken as over 200. In our DFT code's perturbation theory with r²SCAN a polar vibration is imaginary, at 208i cm⁻¹, so the crystal has no static permittivity of its own, and that vibration is taken as real and very soft.", "The remaining notes are on the crystal's structure and ground state.", "A real form can lie above another if it is made at high pressure or temperature. DFT can also misrank two forms, as r²SCAN puts rutile above anatase, and hcp Co above bcc.", "The gap in r²SCAN is typically 20 to 30% too narrow, by our tests."], "caution": "Some of these results are doubtful; see the notes after them.", "structure": {"cell": {"a": 10.503, "b": 3.924, "c": 6.163}, "sites": [["Ba", "2e", 0.25, 0, 0.1831], ["Nb", "4j", 0.0774, 0.5, 0.7147], ["O", "2b", 0, 0.5, 0], ["O", "2f", 0.25, 0.5, 0.8437], ["O", "4i", 0.0845, 0, 0.7205], ["O", "4j", 0.1077, 0.5, 0.3969]], "relaxed_in": "r²SCAN", "starting_structure": "a calculated one from the Materials Project"}, "values": {"stable_charges": null, "transition_levels": null, "formation_energy_with_fermi_level_at_valence_band_top_eV": null, "formation_energy_with_fermi_level_in_mid_gap_eV": null}, "ground_state": {"method": "r²SCAN", "program": "our DFT code", "energy_above_hull_meV_per_atom": 36, "magnetic_order": "none"}, "notes_on_the_results": {"notes": ["By its imaginary polar vibration the perfect crystal would distort at 0 K, and these numbers are for the undistorted form.", "In our DFT code's perturbation theory with r²SCAN a polar vibration at Γ is imaginary, at 208i cm⁻¹, so the crystal would distort, unless zero-point motion or heat holds it. The numbers below are for its undistorted form, and may include some of that distortion's gain. Any correction for the cell's size uses a stand-in for its permittivity. So they are printed only as calculated, and, whatever is said below, none counts as a value.", "The band edges are HSE06's, by our DFT code, 3.3 eV apart. Aligned by the mean electrostatic potential, HSE06's valence-band top lies 0.70 eV below r²SCAN's, and its conduction-band bottom 0.27 eV above r²SCAN's, whose gap is 2.30 eV with the supercell's settings. Unless it is said below, a deep level stays put while those edges move, so its depth changes by that edge's shift.", "The defect's levels aren't settled, since at a charge of 0 and −1 the whole cell rearranged. Started from the same rearrangement, the perfect supercell falls by 0.97 eV in PBEsol, so at the search's rough settings the crystal itself isn't stable.", "The study goes on without counting those runs of the defect, so none of the numbers below is settled. That leaves no calculated state at a charge of 0 and −1, though one there may be stable. It may lie far lower, so any formation energy below may be far too high, and any charge beyond those that were calculated is a guess. Started from the distortion around one of the defect's states, the perfect supercell falls by 0.77 eV in PBEsol, and each state's energy may hold a gain of that kind. As the Fermi level rises through the gap, the defect's charge goes from 0 to −1, then −2. (0/−1) isn't settled: at a charge of 0, a state that holds its hole may be missing. (−1/−2) isn't settled: at a charge of −1, a state that holds its hole may be missing. It isn't known whether the defect can turn positive.", "At a charge of −2, its 8 nearest O (at first 2.80 to 3.34 Å away) move about 0.2 Å outwards.", "Formation energy, not settled: 0.86 eV with the Fermi level in mid-gap (4.12 eV or less at the valence-band top and −2.41 eV at the conduction-band bottom), under the conditions of growth that favour the defect most, with a chemical potential, counted from the element at 0 K, of −6.44 eV for Ba, in equilibrium with O₂ gas at 1000 K and 1 bar and solid Nb₂O₅ from the Materials Project. Under the conditions that favour it least, it costs 1.70 eV more. Where the energy is below zero, the defect would form until it had moved the Fermi level.", "At a charge of +2, 0 and −1 at least one starting structure didn't settle, or rearranged the whole cell, and is left out. At a charge of 0 or above, the vacancy's holes can bond the anions around it in many ways. So further starting structures brought those anions together, or moved one towards the empty site. The most promising new structures, if any, were also relaxed in r²SCAN, and count where it finds them clearly lower. A still lower one isn't ruled out. Not every starting structure settled in the search for a distortion that traps a hole at a charge of −2, so a lower state at a charge of −1 may have been missed.", "These further numbers aren't settled. A state at a charge of 0 isn't counted, since the whole cell rearranged. If it is counted, then by r²SCAN's own states, at 0 and −2, (0/−2) lies 1.63 eV below the conduction-band bottom. A rearranged cell's energy may include the 0.97 eV that the perfect supercell gains too. At a charge of −1 the search for a trapped hole found one that is bound by 0.50 eV, but without the hole that structure relaxes in PBEsol to 0.23 eV below the counted one at −2. The distortion that traps the hole costs 1.13 eV, so that its light would peak at 1.64 eV. With a calculated band mass of 2.6 free-electron masses, a hydrogen-like model would bind the hole at a charge of −1 by under 0.01 eV.", "The remaining notes are on the crystal's structure and ground state.", "The crystal lies 36 meV per atom above another structure of this formula, a measured one (COD 1534920) in space group P2_1/c."]}, "run_times": {"this_property": ["Our DFT code, r²SCAN single point (18 atoms, 40 k-points): 6 s on 4 vCPUs (AMD EPYC).", "Our DFT code, HSE06 single point with band energies (18 atoms, 48 k-points, bands at 1 k-point): 70 s on 16 vCPUs (AMD EPYC).", "Our DFT code, r²SCAN single point with band energies (18 atoms, 96 k-points, bands at 4 k-points): 14 s on 4 vCPUs (AMD EPYC).", "Our DFT code, r²SCAN DFPT Γ-point phonons, permittivity and Born charges with their ground state (18 atoms, 60 k-points, further k-points of its own for the field's response): 52 s on 16 vCPUs (AMD EPYC).", "pydefect, finite-size charge corrections, 14 runs: 2 to 5 s each on 4 vCPUs (AMD EPYC), summing to 43 s.", "Its runs, timed or not, include those on the perfect crystal, and any on an element, but not those behind its hull of competing phases."]}}